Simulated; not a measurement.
{"formula": "Al2CS", "space_group": "I-42d", "property": "point defect", "of": {"defect": "S vacancy"}, "method": {"name": "DD-RSH-CAM supercell at one k-point, with the atoms held where r²SCAN left them after a search in PBEsol, and corrected for its size", "program": "VASP 6.6.1, with our DFT code for the band gap and the permittivities, and pydefect 0.10.1 for the correction", "known_error": "Seven anion vacancies' levels were 0.2 eV from measured ones on average."}, "notes": ["Charges from +2 to 0 were calculated, in a supercell of 64 atoms whose images lie 10.0 Å apart. There, at one mean-value k-point, away from Γ, VASP relaxed seven defect structures with PBEsol, and then, with r²SCAN, the best at each charge that the defect held. A relaxation stops, often at its first step in the second functional, once it is predicted to gain under 4 meV more in the first or 8 meV in the second, and that gain is counted. One that runs out of steps may have up to 50 meV left. The size correction (after Kumagai and Oba) uses a static permittivity of 8.9 to 10.4 by axis.", "The remaining notes are on the crystal's structure and ground state.", "The gap in r²SCAN is typically 20 to 30% too narrow, by our tests."], "caution": "Some of these results are doubtful; see the notes after them.", "values": {"host_band_gap_eV": 2.91, "stable_charges": [2, 1, 0], "further_charges_may_be_stable": true, "transition_levels": [{"charges": "+2/+1", "above_valence_band_eV": 1.62, "below_conduction_band_eV": 1.29}, {"charges": "+1/0", "above_valence_band_eV": 1.82, "below_conduction_band_eV": 1.08}]}, "structure": {"cell": {"a": 5.015, "c": 9.68}, "sites": [["Al", "8d", 0.1762, 0.25, 0.125], ["C", "4a", 0, 0, 0], ["S", "4b", 0, 0, 0.5]], "relaxed_in": "r²SCAN", "starting_structure": "a calculated one from the Open Quantum Materials Database"}, "ground_state": {"method": "r²SCAN", "program": "our DFT code", "energy_above_hull_meV_per_atom": 0, "magnetic_order": "none"}, "notes_on_the_results": {"notes": ["VASP then ran DD-RSH-CAM on three of the defect's structures and on the perfect cell, with the atoms held. Those are the states that were stable in r²SCAN or might become so, and the hybrid hasn't tested any other charge. The valence-band top is the perfect cell's highest level, moved by r²SCAN's step from its k-point to the true top, and the gap of 2.9 eV is DD-RSH-CAM's by our DFT code. DD-RSH-CAM's share of exact exchange falls from 100% at short range to 17% at long range, which is the inverse of the crystal's electronic permittivity, and is half way between at 0.4 Å.", "As the Fermi level rises through the gap, the defect's charge goes from +2 to +1, then 0. (+2/+1) lies 1.62 eV above the valence-band top and 1.29 eV below the conduction-band bottom. (+1/0) lies 1.82 eV above the valence-band top and 1.08 eV below the conduction-band bottom. No negative state was found to be stable in the gap.", "Counting from the valence-band top, the study from r²SCAN's energies, in HSE06's gap of 2.5 eV, has (+2/+1) at 1.41 eV; (+1/0) at 1.66 eV. That puts (+2/+1) 1.12 eV and (+1/0) 0.86 eV below HSE06's conduction-band bottom.", "At a charge of +2, its 4 nearest Al (at first 2.38 Å away) move about 0.3 Å outwards. At a charge of +1, with one unpaired electron and 56% of the atoms' spin on four Al and three C, its 4 nearest Al (at first 2.38 Å away) move about 0.1 Å outwards. At a charge of 0, its 4 nearest Al (at first 2.38 Å away) move about 0.1 Å inwards.", "No run was made at a negative charge, since the search stops where PBEsol shows no level of the defect's own for more electrons, so such a state isn't ruled out.", "The charge +1 is stable by only 0.10 eV, which is within this method's error, so it may not be stable at all."]}, "run_times": {"this_property": ["Our DFT code, r²SCAN DFPT permittivity and Born charges with their ground state (8 atoms, 128 k-points, further k-points of its own for the field's response): 10 s on 4 vCPUs (Intel Xeon 6975P-C).", "Our DFT code, RPA@r²SCAN dielectric matrix at one q-point with its ground state (8 atoms, 9 k-points, 1,092 empty bands, 150 eV screening cutoff): 9 s on 16 vCPUs (AMD EPYC).", "Our DFT code, DD-RSH-CAM single point (8 atoms, 75 k-points): 6 s on 16 vCPUs (AMD EPYC).", "Our DFT code, DD-RSH-CAM's screened stand-in single point with band energies (8 atoms, 75 k-points, bands at 2 k-points): 21 s on 16 vCPUs (Intel Xeon).", "Our DFT code, r²SCAN single point (8 atoms, 75 k-points): 3 s on 4 vCPUs (AMD EPYC 9R45).", "Our DFT code, HSE06 single point with band energies (8 atoms, 75 k-points, bands at 2 k-points): 16 s on 16 vCPUs (Intel Xeon).", "Our DFT code, r²SCAN single point with band energies (8 atoms, 147 k-points, bands at 4 k-points): 3 s on 4 vCPUs (AMD EPYC 9R45).", "Our DFT code, r²SCAN DFPT Γ-point phonons, permittivity and Born charges with their ground state (8 atoms, 128 k-points, further k-points of its own for the field's response): 12 s on 16 vCPUs (Intel Xeon).", "pydefect, finite-size charge corrections, 8 runs: 2 to 4 s each on 4 vCPUs, summing to 20 s.", "Its runs, timed or not, include those on the perfect crystal, and the semilocal search for the defect's structures."]}}